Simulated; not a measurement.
{"title": "HF splitting its H–F bond over AlCl and O, with a second HF as the proton's relay, on chlorinated α-Al₂O₃(0001), with 5.1 terminal Cl and 5.1 bridging OH per nm²", "sort": "a cation's further halogenation", "process": "chemical etching, by neutral molecules or atoms in a vacuum, with no ions, light or solvent", "equation": "*AlCl + *O + HF(g) + HF(g) → *AlCl–F + *O–H + HF(g)", "notation": "A star marks an atom that is bound to the rest of the solid, a dot a dangling bond, and (g) one molecule or atom in the gas. A cation is written with every halogen that touches it, shared ones included, and without its other anions, so that isn't its valence.", "surface": "chlorinated α-Al₂O₃(0001), with 5.1 terminal Cl and 5.1 bridging OH per nm².", "molecules": ["HF, hydrogen fluoride"], "series": [{"series": "A molecule parts over two of the surface's atoms (the etchant: HF; the surface: chlorinated α-Al₂O₃(0001), with 5.1 terminal Cl and 5.1 bridging OH per nm²; the site: 1; the cation's halogens: Cl; the atoms to which its halves are drawn: Al and O)", "what_changes": "the proton's relay", "here": "HF"}, {"series": "A molecule parts over two of the surface's atoms (the etchant: HF; the proton's relay: HF; the cation's halogens: Cl; the atoms to which its halves are drawn: a cation and O)", "what_changes": "the surface and its site", "here": "chlorinated α-Al₂O₃(0001), with 5.1 terminal Cl and 5.1 bridging OH per nm²; site 1, Al and O"}], "method": {"slab": "The slab was cut from the bulk crystal, with 4 Al–O₃–Al layers, of which the lowest is held. One HCl was split at each outer Al. Its back has the same ending, which is held too. For this record DFT relaxed all but the 49 held atoms of the slab's 168 (Al₅₆H₁₄O₈₄Cl₁₄), in a periodic cell of 12.58 by 12.58 Å at 120° (1.37 nm²) that is 27.5 Å high. The cell's sides and the held atoms' places were set beforehand, with our DFT code, another plane-wave PAW code.", "dft": "Plane-wave PAW DFT in VASP 6.6.1, with a cutoff of 500 eV, the Γ point alone, Gaussian smearing of 0.01 eV and a dipole correction. Each gas is one molecule in a box, at the same cutoff. The PAW datasets are VASP's Al, Cl_h, F_GW_new, H_GW and O_GW_new, whose projectors are applied in real space on slabs. Structures were converged on r²SCAN+rVV10's own forces, to 0.03 eV/Å unless a doubt says otherwise, by our optimiser, in which a learned potential only chooses the next point. Each energy is then a single point from a fresh start, with its total moment held at a whole number. Where a closed shell on a slab had orbitals that polarise easily, or a narrow gap, a start with opposed moments was tried too, and a triplet if that won, if the gap was narrow or, in r²SCAN+rVV10, if one atom had filled and empty levels close together. A molecule with a small gap was tried at other total moments. Other methods began from r²SCAN+rVV10's moments, and on a slab kept an open shell's total. The lowest state is given, and that search can miss a lower one. The values in HSE06-D3(BJ), rev-vdW-DF2 and RPBE are such single points on r²SCAN+rVV10's structures, and not those methods' own minima or saddles. RPBE has no dispersion term, so can put a state that dispersion binds, as it does a large adsorbed molecule, far too high. Short launches in RPBE start each run, seed its spins, and print the charges of r²SCAN+rVV10's orbitals, which they then hold still. Their energies and forces, of which VASP can warn, aren't used. HSE06's exact exchange is on VASP's coarser grid (PRECFOCK = Fast), which by an estimate puts about 1% of such cases off by 0.02 to 0.05 eV, or over 10% of a small value.", "search": "Paths were searched with the potential PET-MAD (PET-MAD-S 1.6, learned from r²SCAN without spin), with D3(BJ) added. From 2 choices of reacting atoms it relaxed 179 poses with the bonds half made, tried to climb from 26 of them to saddles, and drove the bonds from 16 other starts, and found 28 paths, repeats included. 8 of the lowest paths were then tried in DFT. The record gives one that runs downhill from the gas if there is one, and otherwise the lowest, preferring those without side reactions. Each saddle has a negative curvature in DFT, and was followed down on both sides. A lower path, or another reaction altogether, may exist. Any barrier between the gas and the path's start wasn't searched for in DFT. Beside those counts, a second search from 39 new starts, with another learned potential, offered DFT two further paths. The lowest product was also sought by a second search, from new starts.", "zero_point_terms": "They are harmonic, from the vibrations of 12 atoms at and around the reacting bonds, with all the others held. DFT's are from central differences of 0.03 Å, which soften the turning of an X–H, so that a free H₂'s or HF's reads up to about 200i cm⁻¹. "}, "known_errors": ["This sort of step hasn't been checked against measurements. Where 17 saddles from the same search were set against experiments, mostly for small molecules on silicon and metals, r²SCAN+rVV10's energy from the gas was off by 0.38 eV on average (70% of their mean size), and too low in 16. These checks, and any counts of repeated searches, are from calculations in our DFT code, another code. The quickest 26 of 28 steps that were searched afresh in both codes had the same sort of outcome, though in one a search found only a part of the path. Their r²SCAN+rVV10 barriers and other energies differed by a mean 0.018 eV (under 2%), and by at most 0.05 eV but for two reaction energies (0.13 and 0.28 eV), whose searches probably found different products. The other 2 weren't compared.", "In a random 44 steps with a whole barrier, a harder search from another seed moved that by a mean 0.04 eV (3%), and lowered no highest saddle by over 0.05 eV, but in two it found only a barrier 0.3 or 0.5 eV (5 or 48%) higher. Of eight with a partial or stray path, it lowered one by 1.05 eV (75% of those barriers' mean). Of 11 with no barrier, it gave a saddle in one. ", "Energies are electronic ones, extrapolated to no smearing, with no zero-point, thermal or entropy terms and no spin–orbit coupling. They hold for this slab and coverage, and the slab's size wasn't varied for this case."], "doubts": ["Some of these results are doubtful; see the notes after them."], "reacting_bonds": {"mechanism_searched": "The molecule's F goes to Al. Its H goes to O. The proton goes by way of a second HF, which takes it and gives up one of its own.", "site_and_mechanism": "over two bonded atoms", "bonds_to_form": ["Al148–F169", "F171–H170", "O135–H172"], "bonds_to_break": ["F169–H170", "F171–H172"], "bonds_free_to_break_or_stay": ["Al148–O135"]}, "outcome": "One saddle was found on the path. The step's largest rise is from the path's end to the products apart.", "values": [{"quantity": "barrier, for a later part of the step", "definition": "The energy of the saddle less that of the path's start. Each method takes its own largest such value, among the sound states that it calculated, so in HSE06-D3(BJ) and RPBE it's from the adsorbed complex to the saddle.", "eV": {"r²SCAN+rVV10": 0.16, "HSE06-D3(BJ)": 0.25, "rev-vdW-DF2": 0.14, "RPBE": 0.35}, "agreement": "The slab's 3 methods with dispersion span 0.11 eV, or 69% of r²SCAN+rVV10's value.", "zero_point_term_to_add_eV": {"r²SCAN+rVV10": -0.04}}, {"quantity": "saddle's energy from the gas, for a later part of the step", "definition": "The energy of the saddle less that of the reactants apart. It's negative where the saddle lies below the gas's level.", "eV": {"r²SCAN+rVV10": -0.86, "HSE06-D3(BJ)": -0.51, "rev-vdW-DF2": -0.73, "RPBE": 0.41}, "agreement": "The slab's 3 methods with dispersion agree on the sign, and span 0.35 eV, or 41% of r²SCAN+rVV10's value. RPBE, without dispersion, has the opposite sign to r²SCAN+rVV10.", "zero_point_term_to_add_eV": {"r²SCAN+rVV10": 0.16}}, {"quantity": "reverse barrier, for a part of the step", "definition": "The energy of the saddle less that of the path's end.", "eV": {"r²SCAN+rVV10": 0.34, "HSE06-D3(BJ)": 0.38, "rev-vdW-DF2": 0.29, "RPBE": 0.45}, "agreement": "The slab's 3 methods with dispersion span 0.09 eV, or 26% of r²SCAN+rVV10's value.", "zero_point_term_to_add_eV": {"r²SCAN+rVV10": -0.04}}, {"quantity": "largest rise", "definition": "Each method's own largest rise from one state to a later one, between the reactants and the products, among the states that it calculated. In r²SCAN+rVV10 it's from the path's end to the products apart.", "eV": {"r²SCAN+rVV10": 0.57, "HSE06-D3(BJ)": 0.45, "rev-vdW-DF2": 0.47, "RPBE": 0.41}, "agreement": "The slab's 3 methods with dispersion span 0.12 eV, or 21% of r²SCAN+rVV10's value.", "zero_point_term_to_add_eV": {"r²SCAN+rVV10": -0.08}}, {"quantity": "adsorption energy", "definition": "The energy of the adsorbed complex less that of the reactants apart. It's negative where the gas binds, before it reacts. Only places near the reacting sites were searched.", "eV": {"r²SCAN+rVV10": -0.98, "HSE06-D3(BJ)": -0.77, "rev-vdW-DF2": -0.81, "RPBE": 0.07}, "agreement": "The slab's 3 methods with dispersion agree on the sign, and span 0.21 eV, or 21% of r²SCAN+rVV10's value. RPBE, without dispersion, has the opposite sign to r²SCAN+rVV10.", "zero_point_term_to_add_eV": {"r²SCAN+rVV10": 0.13}}, {"quantity": "reaction energy", "definition": "The energy of the products apart less that of the reactants apart. It's negative where the step releases energy. The surface after was relaxed from this path's end, and may not be in its lowest form.", "eV": {"r²SCAN+rVV10": -0.63, "HSE06-D3(BJ)": -0.44, "rev-vdW-DF2": -0.54, "RPBE": 0.02}, "agreement": "The slab's 3 methods with dispersion agree on the sign, and span 0.19 eV, or 30% of r²SCAN+rVV10's value.", "zero_point_term_to_add_eV": {"r²SCAN+rVV10": 0.12}}, {"quantity": "reaction energy to the lowest product found", "definition": "The same equation's energy, to the lowest product of a separate search over sites and conformers, which a learned potential proposed and DFT relaxed. No path to that product was calculated. This case's series take this value. Its route or site: over two bonded atoms. In it O133 is bonded to H172, Al125, Al148 and Al116; Al148 is bonded to O135, F169, O133, O143 and Cl166; F169 is bonded to Al148; H172 is bonded to O133.", "eV": {"r²SCAN+rVV10": -0.75, "HSE06-D3(BJ)": -0.57, "rev-vdW-DF2": -0.66, "RPBE": -0.1}, "agreement": "The slab's 3 methods with dispersion agree on the sign, and span 0.18 eV, or 24% of r²SCAN+rVV10's value. RPBE, without dispersion, has the same sign as r²SCAN+rVV10."}, {"quantity": "reaction energy before anything leaves", "definition": "The energy of the path's end less that of the reactants apart.", "eV": {"r²SCAN+rVV10": -1.2, "HSE06-D3(BJ)": -0.9, "rev-vdW-DF2": -1.01, "RPBE": -0.04}, "agreement": "The slab's 3 methods with dispersion agree on the sign, and span 0.30 eV, or 25% of r²SCAN+rVV10's value. RPBE, without dispersion, has the same sign as r²SCAN+rVV10.", "zero_point_term_to_add_eV": {"r²SCAN+rVV10": 0.2}}, {"quantity": "desorption energy of what leaves", "definition": "The energy of the products apart less that of the path's end. It includes the surface's relaxation afterwards, and no barrier to it was searched for.", "eV": {"r²SCAN+rVV10": 0.57, "HSE06-D3(BJ)": 0.45, "rev-vdW-DF2": 0.47, "RPBE": 0.06}, "agreement": "The slab's 3 methods with dispersion agree on the sign, and span 0.12 eV, or 21% of r²SCAN+rVV10's value. RPBE, without dispersion, has the same sign as r²SCAN+rVV10.", "zero_point_term_to_add_eV": {"r²SCAN+rVV10": -0.08}}], "notes": ["No rate is given, since the barrier or the vibrations that were calculated don't support one."], "states": {"about": "All of these are r²SCAN+rVV10's, unless a key names another method. An atom's number is its place in the cell, and a bonded neighbour is any atom within about 1.3 times the sum of the covalent radii, which at a saddle can be a mere contact. Energies count from the surface before the step, with any arriving gas far away. An imaginary wavenumber is from DFT's curvature along a direction that the optimiser's model gave, so its size is roughly a lower limit. Stiff vibrations are the harmonic ones above 1300 cm⁻¹, of the atoms around the reacting bonds alone. A slab's gap and edges are those of the whole thin slab at its k-points, surface states and underside included, so they aren't the material's own. Where a molecule has no bound empty level, its LUMO is a state of its box. The dipole is the whole cell's, and is positive where its positive end is on top. Bader's charges are from VASP's smooth valence density, in basins that critic2 found, and in tests lay up to 0.23 e from those of our DFT code (about 6% of Si's, and 10% of H's). ", "in_order": [{"state": "the surface before the step", "is": "a minimum", "lengths_Å": {"Al148–O135": 1.74}, "stiff_vibrations_per_cm": [3599], "bonded_neighbours_Å": {"O135": "Al148 1.74, Al120 1.78, Al113 1.88", "Al148": "O135 1.74, O133 1.75, O143 1.84, Cl166 2.09"}, "bader_charges_e": {"O135": -1.65, "Al148": 2.46}, "gap_eV": {"r²SCAN+rVV10": 5.96, "HSE06-D3(BJ)": 6.88}, "band_edges_from_the_vacuum_eV": {"r²SCAN+rVV10": {"highest_filled": -8.77, "lowest_empty": -2.81}, "HSE06-D3(BJ)": {"highest_filled": -9.46, "lowest_empty": -2.58}}, "dipole_e_Å": -0.01}, {"state": "the first arriving gas", "is": "a molecule of HF", "lengths_Å": {"F169–H170": 0.92}, "stiff_vibrations_per_cm": [4055], "bonded_neighbours_Å": {"F169": "H170 0.92", "H170": "F169 0.92"}, "bader_charges_e": {"F169": -0.77, "H170": 0.77}, "homo_lumo_gap_eV": {"r²SCAN+rVV10": 9.72, "HSE06-D3(BJ)": 10.73}}, {"state": "the second arriving gas", "is": "a molecule of HF", "lengths_Å": {"F171–H172": 0.92}, "stiff_vibrations_per_cm": [4055], "bonded_neighbours_Å": {"F171": "H172 0.92", "H172": "F171 0.92"}, "bader_charges_e": {"F171": -0.77, "H172": 0.77}, "homo_lumo_gap_eV": {"r²SCAN+rVV10": 9.72, "HSE06-D3(BJ)": 10.73}}, {"state": "the adsorbed complex", "is": "a minimum off the path, the lowest that was found with the gas whole, which may lie at another site", "energy_eV": -0.98, "lengths_Å": {"F171–H170": 2.77, "F169–H170": 0.95, "F171–H172": 0.95, "F171–H155": 1.71, "H172–Cl166": 2.06}, "stiff_vibrations_per_cm": [3381, 3435, 3554], "bonded_neighbours_Å": {"H155": "O144 0.99", "Cl166": "Al148 2.13", "F169": "H170 0.95", "H170": "F169 0.95", "F171": "H172 0.95", "H172": "F171 0.95"}, "bader_charges_e": {"H155": 0.7, "Cl166": -0.76, "F169": -0.82, "H170": 0.77, "F171": -0.81, "H172": 0.77, "sum over the atoms from the gas": -0.09}, "gap_eV": {"r²SCAN+rVV10": 5.95, "HSE06-D3(BJ)": 6.86}, "dipole_e_Å": 0.17}, {"state": "the path's start", "is": "a minimum", "energy_eV": -1.02, "lengths_Å": {"Al148–F169": 3.27, "F171–H170": 1.62, "O135–H172": 1.01, "F169–H170": 0.95, "F171–H172": 1.56, "Al148–O135": 1.83}, "stiff_vibrations_per_cm": [2982, 3435, 3549], "bonded_neighbours_Å": {"O135": "H172 1.01, Al148 1.83, Al120 1.90, Al113 2.20", "Al148": "O133 1.71, O143 1.82, O135 1.83, Cl166 2.08", "F169": "H170 0.95", "H170": "F169 0.95", "F171": "Al153 1.84", "H172": "O135 1.01"}, "bader_charges_e": {"O135": -1.57, "Al148": 2.46, "F169": -0.82, "H170": 0.8, "F171": -0.84, "H172": 0.7, "sum over the atoms from the gas": -0.16}, "gap_eV": {"r²SCAN+rVV10": 5.64, "HSE06-D3(BJ)": 6.55}, "dipole_e_Å": -0.04, "other_bonds_since_the_reactants": "Al153–F171 formed"}, {"state": "the saddle", "is": "a saddle", "energy_eV": -0.86, "lengths_Å": {"Al148–F169": 2.08, "F171–H170": 1.3, "O135–H172": 1.0, "F169–H170": 1.06, "F171–H172": 1.55, "Al148–O135": 1.9}, "angles_deg": {"H170–F169–Al148": 113, "O135–Al148–F169": 78, "F169–H170–F171": 160, "H172–F171–H170": 76, "F171–H172–O135": 162, "Al148–O135–H172": 103}, "stiff_vibrations_per_cm": [1377, 1864, 3155, 3416], "bonded_neighbours_Å": {"O135": "H172 1.00, Al148 1.90, Al120 1.91, Al113 2.06", "Al148": "O133 1.73, O135 1.90, O143 1.91, F169 2.08, Cl166 2.13", "F169": "H170 1.06, Al148 2.08", "H170": "F169 1.06", "F171": "Al153 2.01", "H172": "O135 1.00"}, "bader_charges_e": {"O135": -1.55, "Al148": 2.48, "F169": -0.82, "H170": 0.77, "F171": -0.82, "H172": 0.68}, "gap_eV": {"r²SCAN+rVV10": 5.65, "HSE06-D3(BJ)": 6.57}, "dipole_e_Å": 0.01, "other_bonds_since_the_reactants": "Al153–F171 formed"}, {"state": "the path's end", "is": "a minimum", "energy_eV": -1.2, "lengths_Å": {"Al148–F169": 1.79, "F171–H170": 0.95, "O135–H172": 0.98, "F169–H170": 1.7, "F171–H172": 1.69, "Al148–O135": 1.97}, "stiff_vibrations_per_cm": [3308, 3373, 3523], "bonded_neighbours_Å": {"O135": "H172 0.98, Al120 1.89, Al148 1.97, Al113 2.05", "Al148": "O133 1.74, O135 1.97, O143 1.98, F169 1.79, Cl166 2.16", "F169": "Al148 1.79", "H170": "F171 0.95", "F171": "H170 0.95", "H172": "O135 0.98"}, "bader_charges_e": {"O135": -1.55, "Al148": 2.49, "F169": -0.84, "H170": 0.88, "F171": -0.88, "H172": 0.68}, "gap_eV": {"r²SCAN+rVV10": 5.85, "HSE06-D3(BJ)": 6.73}, "dipole_e_Å": -0.01}, {"state": "the surface after the step", "is": "a minimum", "lengths_Å": {"Al148–F169": 1.76, "O135–H172": 0.97, "Al148–O135": 1.97}, "stiff_vibrations_per_cm": [3308, 3611], "bonded_neighbours_Å": {"O135": "H172 0.97, Al120 1.91, Al148 1.97, Al113 2.11", "Al148": "O133 1.74, O135 1.97, O143 2.03, F169 1.76, Cl166 2.15", "F169": "Al148 1.76", "H172": "O135 0.97"}, "bader_charges_e": {"O135": -1.5, "Al148": 2.48, "F169": -0.83, "H172": 0.64}, "gap_eV": {"r²SCAN+rVV10": 5.83, "HSE06-D3(BJ)": 6.72}, "band_edges_from_the_vacuum_eV": {"r²SCAN+rVV10": {"highest_filled": -8.73, "lowest_empty": -2.9}, "HSE06-D3(BJ)": {"highest_filled": -9.39, "lowest_empty": -2.67}}, "dipole_e_Å": -0.08}, {"state": "the leaving gas", "is": "a molecule of HF", "lengths_Å": {"F171–H170": 0.92}, "stiff_vibrations_per_cm": [4056], "bonded_neighbours_Å": {"H170": "F171 0.92", "F171": "H170 0.92"}, "bader_charges_e": {"H170": 0.77, "F171": -0.77}, "homo_lumo_gap_eV": {"r²SCAN+rVV10": 9.71, "HSE06-D3(BJ)": 10.73}}]}, "structures": {"about": "Positions in Å of the reacting groups and the atoms that hold them, with the vacuum along +z. The minima and saddles are r²SCAN+rVV10's. The slab is periodic in its plane, so two bonded atoms may be printed a cell apart.", "the path's start": "Al113 -1.79 1.98 13.93; Al120 -0.82 4.64 14.32; O133 -3.81 5.75 15.19; O135 -2.01 3.62 15.39; O143 -4.83 3.06 15.31; Al148 -3.62 4.24 15.99; Al153 1.05 2.73 16.08; Cl166 -3.90 3.97 18.03; F169 -1.07 5.19 17.79; H170 -0.69 4.32 17.82; F171 -0.40 2.85 17.20; H172 -1.49 3.27 16.18", "the saddle": "Al113 -1.84 2.00 13.90; Al120 -0.84 4.62 14.27; O133 -3.79 5.74 15.22; O135 -2.06 3.53 15.26; O143 -4.80 3.09 15.25; Al148 -3.58 4.27 16.12; Al153 1.04 2.73 16.06; Cl166 -4.54 3.79 17.96; F169 -2.02 4.87 17.37; H170 -1.27 4.13 17.47; F171 -0.57 3.07 17.22; H172 -1.53 3.17 16.01", "the path's end": "Al113 -1.86 2.02 13.91; Al120 -0.85 4.62 14.31; O133 -3.84 5.76 15.17; O135 -2.07 3.54 15.28; O143 -4.79 3.12 15.23; Al148 -3.60 4.38 16.19; Al153 1.13 2.64 15.92; Cl166 -4.73 3.77 17.93; F169 -2.33 5.09 17.23; H170 -1.63 3.73 17.97; F171 -1.40 2.84 17.72; H172 -1.66 3.17 16.09"}, "notes_on_the_results": {"doubts": ["At the path's start F171–H172 parted already. No saddle was located for that, and one may lie higher."]}, "run_times": ["search for the step's paths with the learned potential PET-MAD and D3(BJ) (172 atoms): 4,922 s on 16 vCPUs (AMD EPYC).", "starts for a second search with the learned potential PET-MAD and D3(BJ) (172 atoms): 376 s on 8 vCPUs (Intel Xeon).", "searches for saddles and their ends with a learned potential, and not DFT (172 atoms): 109 s on one shared H100.", "single points on a second search's paths with the learned potential PET-MAD and D3(BJ) (172 atoms): 405 s on 4 vCPUs (AMD EPYC).", "r²SCAN+rVV10 relaxation in VASP, with the learned potential PET-MAD choosing the steps, 13 runs (168 to 172 atoms): 443 to 4,772 s each on 32 vCPUs (AMD EPYC, Intel Xeon).", "r²SCAN+rVV10 single point in VASP, after a rough start in RPBE, 16 runs (168 to 172 atoms): 307 to 577 s each on 32 vCPUs (AMD EPYC, Intel Xeon).", "r²SCAN+rVV10 relaxation of a molecule in VASP, with the learned potential PET-MAD choosing the steps, 2 runs (2 atoms): 61 to 112 s each on 8 vCPUs (AMD EPYC, Intel Xeon).", "r²SCAN+rVV10 single point of a molecule in VASP, after a rough start in RPBE, 2 runs (2 atoms): 93 to 94 s each on 8 vCPUs (AMD EPYC, Intel Xeon).", "r²SCAN+rVV10 search for saddles and their ends in VASP, with the learned potential PET-MAD choosing the steps (172 atoms): 11,006 s on 32 vCPUs (AMD EPYC).", "search for the lowest product with the learned potential PET-MAD and D3(BJ), 2 runs (170 to 172 atoms): 676 to 982 s each on 16 vCPUs (AMD EPYC).", "first guesses at the step's saddles with the learned potential PET-MAD and D3(BJ) (170 atoms): 542 s on 16 vCPUs (AMD EPYC).", "relaxations with a learned potential, and not DFT (170 atoms): 33 s on one shared H100.", "checks of the proposed structures with the learned potential PET-MAD and D3(BJ) (170 atoms): 49 s on 8 vCPUs (AMD EPYC).", "rev-vdW-DF2 single point in VASP, after a rough start in RPBE, 7 runs (168 to 172 atoms): 309 to 441 s each on 16 vCPUs (AMD EPYC, Intel Xeon).", "RPBE single point in VASP, after a rough start in RPBE, 7 runs (168 to 172 atoms): 287 to 375 s each on 16 vCPUs (AMD EPYC, Intel Xeon).", "HSE06-D3(BJ) single point in VASP, after a rough start in RPBE, 7 runs (168 to 172 atoms): 589 to 1,074 s each on 32 vCPUs (AMD EPYC, Intel Xeon).", "rev-vdW-DF2 single point of a molecule in VASP, after a rough start in RPBE, 2 runs (2 atoms): 27 to 34 s each on 8 vCPUs (AMD EPYC).", "RPBE single point of a molecule in VASP, after a rough start in RPBE, 2 runs (2 atoms): 15 to 20 s each on 8 vCPUs (AMD EPYC).", "HSE06-D3(BJ) single point of a molecule in VASP, after a rough start in RPBE, 2 runs (2 atoms): 22 to 30 s each on 8 vCPUs (AMD EPYC).", "r²SCAN+rVV10 force constants by finite differences in VASP, 6 runs (168 to 172 atoms): 4,672 to 11,709 s each on 32 vCPUs (AMD EPYC, Intel Xeon).", "r²SCAN+rVV10 force constants by finite differences in VASP, 2 runs (2 atoms): 253 to 263 s each on 8 vCPUs (AMD EPYC)."]}